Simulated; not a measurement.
{"formula": "BaAgP3O9", "space_group": "P2_12_12_1", "property": "point defect", "of": {"defect": "interstitial O"}, "method": {"name": "r²SCAN supercell at one k-point, searched from several starting structures in PBEsol, corrected for its size, and set against HSE06's band edges", "program": "VASP 6.6.1, with our DFT code for the band edges and the permittivity, and pydefect 0.10.1 for the correction", "known_error": "This sort of defect wasn't checked systematically, but donors' levels deeper than 0.1 eV were 0.4 eV from measured ones on average, and anion vacancies' 0.6 eV; formation energies were 0.5 eV off for Schottky and Frenkel pairs, nearly all in halides, and a like calculation of neutral oxygen vacancies was 0.8 eV off."}, "notes": ["Charges from 0 to −2 were calculated, in a supercell of 112 atoms whose images lie 11.8 Å apart. There, at one mean-value k-point, away from Γ, VASP relaxed nine defect structures with PBEsol, and then, with r²SCAN, the best at each charge that the defect held. A relaxation stops, often at its first step in the second functional, once it is predicted to gain under 4 meV more in the first or 8 meV in the second, and that gain is counted. One that runs out of steps may have up to 50 meV left. The size correction (after Kumagai and Oba) uses a static permittivity of 6.3 to 7.2 by axis.", "Only its likeliest places were calculated, so a lower one may have been missed. Only the nearest neighbours are listed, so longer bonds may be left out.", "The remaining notes are on the crystal's structure and ground state.", "r²SCAN puts Cu's and Ag's filled d levels too high, so such a compound's gap is typically 0.8 to 1.5 eV too narrow, and can close."], "caution": "Some of these results are doubtful; see the notes after them.", "values": {"stable_charges": null, "transition_levels": null, "formation_energy_with_fermi_level_at_valence_band_top_eV": null, "formation_energy_with_fermi_level_in_mid_gap_eV": null}, "structure": {"cell": {"a": 5.91, "b": 11.113, "c": 12.358}, "sites": [["Ag", "4a", 0.1029, 0.0166, 0.3665], ["Ba", "4a", 0.0958, 0.3904, 0.4187], ["P", "4a", 0.0896, 0.2956, 0.6854], ["P", "4a", 0.1055, 0.6537, 0.6432], ["P", "4a", 0.1113, 0.9138, 0.6317], ["O", "4a", -0.0075, 0.0627, 0.9308], ["O", "4a", 0.0139, 1.001, 0.5526], ["O", "4a", 0.0837, 0.1797, 0.763], ["O", "4a", 0.0766, 0.4021, 0.7732], ["O", "4a", 0.1062, 0.7815, 0.5806], ["O", "4a", 0.1154, 0.7979, 0.886], ["O", "4a", 0.1633, 0.0587, 0.1796], ["O", "4a", 0.1733, 0.3673, 0.1978], ["O", "4a", 0.1886, 0.6994, 0.1287]], "relaxed_in": "r²SCAN", "starting_structure": "a measured one from the Crystallography Open Database"}, "ground_state": {"method": "r²SCAN", "program": "our DFT code", "energy_above_hull_meV_per_atom": 0, "magnetic_order": "none"}, "notes_on_the_results": {"notes": ["The band edges are HSE06's, by our DFT code, 5.1 eV apart. Aligned by the mean electrostatic potential, HSE06's valence-band top lies 1.03 eV below r²SCAN's, and its conduction-band bottom 0.46 eV above r²SCAN's, whose gap is 3.65 eV with the supercell's settings. Unless it is said below, a deep level stays put while those edges move, so its depth changes by that edge's shift.", "The defect's levels aren't settled, since at a charge of −2 a run didn't finish or didn't settle.", "The study goes on without counting those runs of the defect, so none of the numbers below is settled. As the Fermi level rises through the gap, the defect's charge goes from 0 to −1, then −2. (0/−1) isn't settled: at a charge of 0, a further hole may well be held like the one before it, but this method can't show by how much. (−1/−2) lies 2.67 eV above the valence-band top and 2.45 eV below the conduction-band bottom: its hole traps itself on a single Ag (one with 4 O neighbours). That comes from the closed shell's own orbital, counted from the band edge, which avoids the self-interaction that spreads such a carrier. This level moves with that edge, so HSE06's shift is no part of its depth. It isn't known whether the defect can turn positive.", "At a charge of −2, it has 1 P at 1.51 Å, and one O atom has moved 0.9 Å away from it. At a charge of −1 the defect has the trapped hole. 76% of its orbital is on one Ag, with 8% on one O nearby. The Ag's 4 bonds to O, of 2.33 to 2.45 Å, shorten by between 0.14 and 0.24 Å. The Ag moves 0.18 Å relative to those neighbours.", "Formation energy, not settled: 0.40 eV with the Fermi level in mid-gap (2.72 eV or less at the valence-band top and −4.62 eV at the conduction-band bottom), under the conditions of growth that favour the defect most, with a chemical potential, counted from the element at 0 K, of −1.10 eV for O, in equilibrium with O₂ gas at 1000 K and 1 bar. Under the conditions that favour it least, it costs 0.93 eV more. Where the energy is below zero, the defect would form until it had moved the Fermi level.", "At a charge of −1 the defect can capture an electron from the conduction-band bottom, which frees 2.45 eV. Its luminescence isn't settled, since its levels aren't, so these numbers are only for information. The atoms then move, by 5.4 amu^½ Å in mass-weighted distance, and give 1.27 eV to phonons, so the emission peaks at 1.19 eV. Of that relaxation, 0.34 eV is the correction for the cell's size, mostly for the ions' polarisation beyond it. The motion and its forces are only those within the cell. By the forces that set off that motion, the phonons' mean energy is 70 meV, and so the Huang–Rhys factor is 18. That makes the band 0.70 eV wide at half its height in the cold, and 0.75 eV at 300 K. The two states' parabolas cross 0.28 eV up, which is the classical barrier to capture without light. Any error in HSE06's gap passes into these energies.", "At a charge of −2 at least one starting structure didn't settle, or rearranged the whole cell, and is left out.", "These further numbers aren't settled. A state at a charge of 0 isn't counted, since this method can't put a further, loosely held hole on the same footing as the trapped first one. If it is counted, then by r²SCAN's own states, at 0, −1 and −2, without the trapped one, (0/−2) lies 1.11 eV above the valence-band top, and the metastable (0/−1) lies 1.38 eV above the valence-band top. A carrier in a wide orbital is counted from its band edge there, and moves with it from r²SCAN to HSE06. The energy of so spread a hole depends on the cell. At its one k-point, the perfect crystal's highest filled level lies 0.00 eV below the valence-band top."]}, "run_times": {"this_property": ["Our DFT code, r²SCAN single point (56 atoms, 12 k-points): 60 s on 4 vCPUs (AMD EPYC).", "Our DFT code, HSE06 single point with band energies (56 atoms, 8 k-points, bands at 1 k-point): 4.8 min on 32 vCPUs (AMD EPYC).", "Our DFT code, r²SCAN single point with band energies (56 atoms, 45 k-points, bands at 4 k-points): 41 s on 16 vCPUs (AMD EPYC).", "Our DFT code, r²SCAN DFPT Γ-point phonons, permittivity and Born charges with their ground state (56 atoms, 12 k-points, further k-points of its own for the field's response): 6.8 min on 16 vCPUs (AMD EPYC).", "pydefect, finite-size charge corrections, 12 runs: 2 to 3 s each on 4 vCPUs, summing to 32 s.", "Its runs, timed or not, include those on the perfect crystal, and any on an element, but not those behind its hull of competing phases."]}}